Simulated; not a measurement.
{"series": "F, at the dangling bond that H123 leaves in a stack of SiO₂ on Si(110), and in stacks of the same bonding, by the channel's share of Ge", "what_changes": "the channel's share of Ge", "about": "These values are gathered from the members' own records, and the series may have further members that aren't given here. A pair of members is compared in the methods that have both. The methods disagree on it if two put it in opposite orders, each by more than any stated margin, and it's otherwise too close to tell if one is within that margin. Signs are counted likewise. A percentage is null where the mean size is within the margin. Agreement between methods doesn't show that they're right.", "quantities": [{"quantity": "the binding energy against the free atoms or radicals, in eV, with the Fermi level at mid-gap in the material that each member names", "methods_and_checks": [{"for": ["0%: a dangling bond on Si, backed by two O and one Si, with Si"], "about": "Plane-wave PAW DFT, with waves that fade out about a cutoff of 510 eV and end at 561, the one k-point (¼, ¼, ¼) and 0.01 eV of Gaussian smearing. The meta-GGA r²SCAN and the screened hybrid HSE06 each relaxed all the atoms, at a fixed lattice. The learned potential PET-MAD proposed the forms. Each defect is in its lowest held charge, and a group such as OH is whole unless a note says otherwise. A layer's band edges are calculated apart, in the same functional on a k-mesh, and lined up by the potential at its inner atoms. They are the bulk material's, and lack a thin layer's confinement, though a monolayer's are those of the lone sheet. A crystal's have r²SCAN's shift from spin–orbit coupling, which nothing else has, and a glass's lie in the tails of its bands. Against 10 measured activation energies of H₂'s reaction with dangling bonds and of the H's loss, with zero-point terms, HSE06 was 0.35 eV off on average (16% of their size). That missed our marks, but beat predicting no change between like cases. The others' mean misses were: HISS 0.36 eV (17%), r²SCAN 0.39 eV (18%). At the Si and Ge of a channel, its barriers counted from H₂ in the gas were on average 0.33 eV too low (21%), and its energies to free an H atom 0.48 eV too high (18%). Some of the measured barriers count from H₂ dissolved in the oxide, which could move that first error by 0.1 eV (6%) either way. Those are all in Si, SiGe, SiC or SiO₂, and no other material's, passivant's or step's energy was checked. r²SCAN's anharmonic X–H stretches were on average 2.6% from 12 measured ones, some of them on free surfaces. That failed our check, as it did no better between like cases than predicting no change. Against 10 measured levels of dangling bonds at Si and SiC under SiO₂, HSE06 was 0.58 eV off on average (28% of the gap). That failed our check, as it did no better between like cases than predicting no change. On Si its +1/0 levels were on average 0.31 eV too low (28%), and its 0/−1 levels 0.13 eV too high (12%). On SiC those of a C adatom over a second-layer C, which may not be the measured centre, were 2.01 eV too high (62%). Against 46 measured levels of main-group defects in bulk crystals, placed in the middle of such stacks' channels, HSE06 gave a value for 43, and was 0.13 eV off on average (7% of the gap). That missed our marks, but beat predicting no change between like cases. Against 24 measured levels of transition metals placed likewise, HSE06 was 0.18 eV off on average (13% of the gap). That passed our check. Against 9 measured levels in insulators, which are less surely assigned, HSE06 gave a value for 7, and was 0.54 eV off on average (8% of the insulator's calculated gap), mostly too low. That missed our marks, but beat predicting no change between like cases. Against 36 measured valence offsets at insulators, HSE06 was 0.73 eV off on average (36% of their size), mostly too low. That missed our marks, but beat predicting no change between like cases. HSE06's isotropic hyperfine couplings were a median of 22% from 9 measured ones. That missed our marks, but beat predicting no change between like cases. For SiO₂ on Si(110), the HSE06 barrier for holes from Si into amorphous SiO₂, as a mean over its interfaces, is 0.91 eV (20%) under the median of 4 laboratories' measurements. For SiO₂ on Si(110), the HSE06 barrier for electrons from the valence edge of Si into amorphous SiO₂, as a mean over its interfaces, is 0.33 eV (8%) under the median of 2 laboratories' measurements."}, {"for": ["25%: a dangling bond on Si, backed by two O and one Si, with Si₀.₇₅Ge₀.₂₅"], "about": "Plane-wave PAW DFT, with waves that fade out about a cutoff of 510 eV and end at 561, the one k-point (¼, ¼, ¼) and 0.01 eV of Gaussian smearing. The meta-GGA r²SCAN and the screened hybrid HSE06 each relaxed all the atoms, at a fixed lattice. The learned potential PET-MAD proposed the forms. Each defect is in its lowest held charge, and a group such as OH is whole unless a note says otherwise. A layer's band edges are calculated apart, in the same functional on a k-mesh, and lined up by the potential at its inner atoms. They are the bulk material's, and lack a thin layer's confinement, though a monolayer's are those of the lone sheet. A crystal's have r²SCAN's shift from spin–orbit coupling, which nothing else has, and a glass's lie in the tails of its bands. Against 10 measured activation energies of H₂'s reaction with dangling bonds and of the H's loss, with zero-point terms, HSE06 was 0.35 eV off on average (16% of their size). That missed our marks, but beat predicting no change between like cases. The others' mean misses were: HISS 0.36 eV (17%), r²SCAN 0.39 eV (18%). At the Si and Ge of a channel, its barriers counted from H₂ in the gas were on average 0.33 eV too low (21%), and its energies to free an H atom 0.48 eV too high (18%). Some of the measured barriers count from H₂ dissolved in the oxide, which could move that first error by 0.1 eV (6%) either way. Those are all in Si, SiGe, SiC or SiO₂, and no other material's, passivant's or step's energy was checked. r²SCAN's anharmonic X–H stretches were on average 2.6% from 12 measured ones, some of them on free surfaces. That failed our check, as it did no better between like cases than predicting no change. Against 10 measured levels of dangling bonds at Si and SiC under SiO₂, HSE06 was 0.58 eV off on average (28% of the gap). That failed our check, as it did no better between like cases than predicting no change. On Si its +1/0 levels were on average 0.31 eV too low (28%), and its 0/−1 levels 0.13 eV too high (12%). On SiC those of a C adatom over a second-layer C, which may not be the measured centre, were 2.01 eV too high (62%). Against 46 measured levels of main-group defects in bulk crystals, placed in the middle of such stacks' channels, HSE06 gave a value for 43, and was 0.13 eV off on average (7% of the gap). That missed our marks, but beat predicting no change between like cases. Against 24 measured levels of transition metals placed likewise, HSE06 was 0.18 eV off on average (13% of the gap). That passed our check. Against 9 measured levels in insulators, which are less surely assigned, HSE06 gave a value for 7, and was 0.54 eV off on average (8% of the insulator's calculated gap), mostly too low. That missed our marks, but beat predicting no change between like cases. Against 36 measured valence offsets at insulators, HSE06 was 0.73 eV off on average (36% of their size), mostly too low. That missed our marks, but beat predicting no change between like cases. HSE06's isotropic hyperfine couplings were a median of 22% from 9 measured ones. That missed our marks, but beat predicting no change between like cases."}], "members": [{"member": "0%: a dangling bond on Si, backed by two O and one Si, with Si", "note": "At mid-gap HSE06 has the charge +1 when bare, and 0 with the passivant. The stack was built round an H atom at this site, so a larger passivant may have less room than one that was there as the insulator grew.", "HSE06": 6.48, "HISS": 6.62, "r²SCAN": 6.7}, {"member": "25%: a dangling bond on Si, backed by two O and one Si, with Si₀.₇₅Ge₀.₂₅", "note": "The stack was built round an H atom at this site, so a larger passivant may have less room than one that was there as the insulator grew.", "HSE06": 6.52, "HISS": 6.68, "r²SCAN": 6.69}], "agreement": {"margin": 0.05, "all methods": {"on_each_member's_sign": {"agree": 2, "disagree": 0}, "on_each_pair's_order": {"agree": 0, "disagree": 0, "too_close_to_tell": 1}}, "HISS against HSE06": {"on_each_member's_sign": {"agree": 2, "disagree": 0}, "on_each_pair's_order": {"agree": 0, "disagree": 0, "too_close_to_tell": 1}, "mean_difference": 0.15, "mean_absolute_difference_as_percent_of_the_mean_size": 2.3, "mean_absolute_difference_in_changes_between_members_as_percent_of_their_mean_size": null}, "r²SCAN against HSE06": {"on_each_member's_sign": {"agree": 2, "disagree": 0}, "on_each_pair's_order": {"agree": 0, "disagree": 0, "too_close_to_tell": 1}, "mean_difference": 0.195, "mean_absolute_difference_as_percent_of_the_mean_size": 3.0, "mean_absolute_difference_in_changes_between_members_as_percent_of_their_mean_size": null}}}, {"quantity": "the energy that passivation takes up, in eV, with atoms exchanged with their elements and the Fermi level at mid-gap in the material that each member names", "methods_and_checks": [{"for": ["0%: a dangling bond on Si, backed by two O and one Si, with Si"], "about": "Plane-wave PAW DFT, with waves that fade out about a cutoff of 510 eV and end at 561, the one k-point (¼, ¼, ¼) and 0.01 eV of Gaussian smearing. The meta-GGA r²SCAN and the screened hybrid HSE06 each relaxed all the atoms, at a fixed lattice. The learned potential PET-MAD proposed the forms. Each defect is in its lowest held charge, and a group such as OH is whole unless a note says otherwise. A layer's band edges are calculated apart, in the same functional on a k-mesh, and lined up by the potential at its inner atoms. They are the bulk material's, and lack a thin layer's confinement, though a monolayer's are those of the lone sheet. A crystal's have r²SCAN's shift from spin–orbit coupling, which nothing else has, and a glass's lie in the tails of its bands. Against 10 measured activation energies of H₂'s reaction with dangling bonds and of the H's loss, with zero-point terms, HSE06 was 0.35 eV off on average (16% of their size). That missed our marks, but beat predicting no change between like cases. The others' mean misses were: HISS 0.36 eV (17%), r²SCAN 0.39 eV (18%). At the Si and Ge of a channel, its barriers counted from H₂ in the gas were on average 0.33 eV too low (21%), and its energies to free an H atom 0.48 eV too high (18%). Some of the measured barriers count from H₂ dissolved in the oxide, which could move that first error by 0.1 eV (6%) either way. Those are all in Si, SiGe, SiC or SiO₂, and no other material's, passivant's or step's energy was checked. r²SCAN's anharmonic X–H stretches were on average 2.6% from 12 measured ones, some of them on free surfaces. That failed our check, as it did no better between like cases than predicting no change. Against 10 measured levels of dangling bonds at Si and SiC under SiO₂, HSE06 was 0.58 eV off on average (28% of the gap). That failed our check, as it did no better between like cases than predicting no change. On Si its +1/0 levels were on average 0.31 eV too low (28%), and its 0/−1 levels 0.13 eV too high (12%). On SiC those of a C adatom over a second-layer C, which may not be the measured centre, were 2.01 eV too high (62%). Against 46 measured levels of main-group defects in bulk crystals, placed in the middle of such stacks' channels, HSE06 gave a value for 43, and was 0.13 eV off on average (7% of the gap). That missed our marks, but beat predicting no change between like cases. Against 24 measured levels of transition metals placed likewise, HSE06 was 0.18 eV off on average (13% of the gap). That passed our check. Against 9 measured levels in insulators, which are less surely assigned, HSE06 gave a value for 7, and was 0.54 eV off on average (8% of the insulator's calculated gap), mostly too low. That missed our marks, but beat predicting no change between like cases. Against 36 measured valence offsets at insulators, HSE06 was 0.73 eV off on average (36% of their size), mostly too low. That missed our marks, but beat predicting no change between like cases. HSE06's isotropic hyperfine couplings were a median of 22% from 9 measured ones. That missed our marks, but beat predicting no change between like cases. For SiO₂ on Si(110), the HSE06 barrier for holes from Si into amorphous SiO₂, as a mean over its interfaces, is 0.91 eV (20%) under the median of 4 laboratories' measurements. For SiO₂ on Si(110), the HSE06 barrier for electrons from the valence edge of Si into amorphous SiO₂, as a mean over its interfaces, is 0.33 eV (8%) under the median of 2 laboratories' measurements."}, {"for": ["25%: a dangling bond on Si, backed by two O and one Si, with Si₀.₇₅Ge₀.₂₅"], "about": "Plane-wave PAW DFT, with waves that fade out about a cutoff of 510 eV and end at 561, the one k-point (¼, ¼, ¼) and 0.01 eV of Gaussian smearing. The meta-GGA r²SCAN and the screened hybrid HSE06 each relaxed all the atoms, at a fixed lattice. The learned potential PET-MAD proposed the forms. Each defect is in its lowest held charge, and a group such as OH is whole unless a note says otherwise. A layer's band edges are calculated apart, in the same functional on a k-mesh, and lined up by the potential at its inner atoms. They are the bulk material's, and lack a thin layer's confinement, though a monolayer's are those of the lone sheet. A crystal's have r²SCAN's shift from spin–orbit coupling, which nothing else has, and a glass's lie in the tails of its bands. Against 10 measured activation energies of H₂'s reaction with dangling bonds and of the H's loss, with zero-point terms, HSE06 was 0.35 eV off on average (16% of their size). That missed our marks, but beat predicting no change between like cases. The others' mean misses were: HISS 0.36 eV (17%), r²SCAN 0.39 eV (18%). At the Si and Ge of a channel, its barriers counted from H₂ in the gas were on average 0.33 eV too low (21%), and its energies to free an H atom 0.48 eV too high (18%). Some of the measured barriers count from H₂ dissolved in the oxide, which could move that first error by 0.1 eV (6%) either way. Those are all in Si, SiGe, SiC or SiO₂, and no other material's, passivant's or step's energy was checked. r²SCAN's anharmonic X–H stretches were on average 2.6% from 12 measured ones, some of them on free surfaces. That failed our check, as it did no better between like cases than predicting no change. Against 10 measured levels of dangling bonds at Si and SiC under SiO₂, HSE06 was 0.58 eV off on average (28% of the gap). That failed our check, as it did no better between like cases than predicting no change. On Si its +1/0 levels were on average 0.31 eV too low (28%), and its 0/−1 levels 0.13 eV too high (12%). On SiC those of a C adatom over a second-layer C, which may not be the measured centre, were 2.01 eV too high (62%). Against 46 measured levels of main-group defects in bulk crystals, placed in the middle of such stacks' channels, HSE06 gave a value for 43, and was 0.13 eV off on average (7% of the gap). That missed our marks, but beat predicting no change between like cases. Against 24 measured levels of transition metals placed likewise, HSE06 was 0.18 eV off on average (13% of the gap). That passed our check. Against 9 measured levels in insulators, which are less surely assigned, HSE06 gave a value for 7, and was 0.54 eV off on average (8% of the insulator's calculated gap), mostly too low. That missed our marks, but beat predicting no change between like cases. Against 36 measured valence offsets at insulators, HSE06 was 0.73 eV off on average (36% of their size), mostly too low. That missed our marks, but beat predicting no change between like cases. HSE06's isotropic hyperfine couplings were a median of 22% from 9 measured ones. That missed our marks, but beat predicting no change between like cases."}], "members": [{"member": "0%: a dangling bond on Si, backed by two O and one Si, with Si", "note": "At mid-gap HSE06 has the charge +1 when bare, and 0 with the passivant. The stack was built round an H atom at this site, so a larger passivant may have less room than one that was there as the insulator grew.", "HSE06": -5.7, "HISS": -5.97, "r²SCAN": -5.84}, {"member": "25%: a dangling bond on Si, backed by two O and one Si, with Si₀.₇₅Ge₀.₂₅", "note": "The stack was built round an H atom at this site, so a larger passivant may have less room than one that was there as the insulator grew.", "HSE06": -5.74, "HISS": -6.03, "r²SCAN": -5.83}], "agreement": {"margin": 0.05, "all methods": {"on_each_member's_sign": {"agree": 2, "disagree": 0}, "on_each_pair's_order": {"agree": 0, "disagree": 0, "too_close_to_tell": 1}}, "HISS against HSE06": {"on_each_member's_sign": {"agree": 2, "disagree": 0}, "on_each_pair's_order": {"agree": 0, "disagree": 0, "too_close_to_tell": 1}, "mean_difference": -0.28, "mean_absolute_difference_as_percent_of_the_mean_size": 4.9, "mean_absolute_difference_in_changes_between_members_as_percent_of_their_mean_size": null}, "r²SCAN against HSE06": {"on_each_member's_sign": {"agree": 2, "disagree": 0}, "on_each_pair's_order": {"agree": 0, "disagree": 0, "too_close_to_tell": 1}, "mean_difference": -0.115, "mean_absolute_difference_as_percent_of_the_mean_size": 2.0, "mean_absolute_difference_in_changes_between_members_as_percent_of_their_mean_size": null}}}]}